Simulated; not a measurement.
{"series": "Guests making the same hops into vacancies of amorphous Ni₆₀Nb₄₀, in which only the guest changes", "guest": "Zr", "host": "amorphous Ni₆₀Nb₄₀", "what": "One Zr atom on a site of Nb or Ni, hopping into a vacancy of that site's element beside it. A real glass needn't diffuse by vacancies, which can close up, above all when it's warm.", "method": "Plane-wave PAW DFT in our DFT code, in neutral cells at the host's own lattice, with a Gaussian smearing of 0.1 eV and no vibrational terms. r²SCAN relaxed the atoms to about 0.025 eV/Å, and ran climbing-image elastic bands to 0.06, at the one k-point (¼, ¼, ¼) and without the program's default test that a top has only one unstable direction. Its energies are single points with a search for lower electronic states, on a shifted 2×2×2 mesh, with a smooth cutoff centred on 510 eV, and are extrapolated to no smearing. PBEsol and RPBE have the same structures, scaled to the host's volume in that functional, with no relaxation or search of their own, so a very low barrier can come out negative. They start from r²SCAN's state, or for a foreign guest from V to Ni afresh, with a moment on it.", "search": "The learned potential PET-MAD-S 1.6 tried 96 random vacancies, each with up to three of its nearest like atoms. 64 stayed open at both ends of a hop with a barrier, and each took its easiest such hop. r²SCAN ran 12 of them for the host's own atom, and these are among those that it confirmed. So they aren't a fair sample of all its sites, and probably favour that atom over a guest. A guest starts from that atom's band. The potential also relaxed three bowed paths for it, and r²SCAN ran the lowest that went another way, if that was about as low. Other neighbours' hops, and the vacancy's way back round the guest, weren't tried.", "definitions": "The substitution energy is that of exchanging a host atom for the guest, with both elements as reservoirs. It and the binding count from any lower state to which the host relaxed once its atom was put back (host_settled_by_eV). A vacancy's formation energy is against its own element too. The binding is positive where the guest makes the vacancy cheaper to form. The barrier is the path's top over its start. The activation over the host's own atom is the guest's barrier, less that atom's on the same hop and less the binding. An element's reference is its crystal, relaxed in each functional: hexagonal close-packed Zr; body-centred cubic Nb; face-centred cubic Ni (μB an atom: 0.7 in r²SCAN, 0.6 in PBEsol, 0.7 in RPBE). A rate is (kT/h) exp(−barrier/kT), with that prefactor assumed, for a guest that is already at the start. It ignores the hop back, and so is no rate of diffusion. Neighbours lie within 0.45 Å of the sum of the two covalent radii. Charges and volumes are Bader's, and are null where the program warned of unstable basins at or beside the guest, and for Be, whose charges proved erratic. Moments are Hirshfeld's, and in a host that is otherwise no magnet a small one on the cell alone may be an artefact. atoms_near lists those within 3.6 Å of the guest, by their x, y and z from it in Å. band is at the one k-point, and gives each image's distance of the guest from its start in Å, and its energy in eV. Of the other bands, an unfinished one was usually stopped as too high, so its top is no saddle, and one to no well ends under 0.05 eV below its top. band's_warnings are the program's own codes. estimated_change_at_a_relaxed_volume_eV comes from the pressures and the bulk modulus, and isn't included in any value.", "lab_check": "This missed its check. In 14 cases in glasses of metals alone, changes between guests in the main method's mean activation over the host's own atom were set against those in measured activation energies of diffusion (Hahn et al., 1987; Dörner and Mehrer, 1991; Sharma et al., 1994; Faupel et al., 2003). They were off by a mean of 0.28 eV, or 99% of their measured size, and 3 of the 6 over 0.3 eV had the right sign. No barrier, binding, substitution energy or vacancy's energy was checked by itself.", "known_errors": "Sites differ, and one guest's barriers in one host scatter by a median 60% of their mean. A missed path leaves a barrier too high. Twice as many bowed paths from another seed moved 48 barriers by a mean of 0.000 eV (0.0% of their mean size). Going from the one k-point to the mesh moved 1309 barriers of voids and vacancies by a mean of 0.05 eV (5% of their mean size), and a 3×3×3 mesh then moved 16 voids' barriers by a mean of 0.02 eV (1% of their mean size). VASP's r²SCAN, on the same structures, differed from 23 barriers by a mean of 0.005 eV (0.5% of their mean size). The test of a top's order left 13 voids' barriers unchanged, 12 of them in metallic glasses. Three more, in trial cells of nitrides, gave no comparison, as the repeat found a lower start. No larger cell was tried.", "the_host": {"cells": "3 periodic cells with no surface, chosen from four or five for a low energy and no strong Bragg peak, though so small a cell can be partly ordered or demixed. Learned potentials quenched them from the melt (NEP89, under 1 GPa, at about 1, 2 and 6 K/ps). The learned PET-MAD-S 1.6 annealed each briefly and kept whichever of 580 or more local disturbances, swaps of unlike atoms among them, lowered it, and r²SCAN relaxed it to about zero stress. Such a glass can still settle further, and a deposited film can be more porous, less pure or crystalline.", "atoms_in_a_cell": {"Nb": 40, "Ni": 60}, "in_r²SCAN_without_spin": {"density_g_cm3": 8.9, "one_cell's_rough_bulk_modulus_GPa": 210, "states_at_the_Fermi_level_per_eV_and_atom": 0.9, "mean_Bader_charges_e": {"Nb": 0.94, "Ni": -0.62}}}, "over_the_hops": {"on_Nb_sites": {"substitution_energy_eV": {"count": 2, "mean": {"r²SCAN": -0.38, "PBEsol": -0.43, "RPBE": -0.42}, "r²SCAN's_range": [-0.48, -0.28], "r²SCAN's_standard_error": 0.1, "methods'_agreement_beyond_0.05_eV": {"on_each_member's_sign": {"agree": 2, "disagree": 0}, "on_each_pair's_order": {"agree": 1, "disagree": 0}}}, "binding_to_the_vacancy_eV": {"count": 2, "mean": {"r²SCAN": 0.17, "PBEsol": 0.16, "RPBE": 0.15}, "r²SCAN's_range": [0.11, 0.22], "r²SCAN's_standard_error": 0.05, "methods'_agreement_beyond_0.05_eV": {"on_each_member's_sign": {"agree": 2, "disagree": 0}, "on_each_pair's_order": {"agree": 1, "disagree": 0}}}, "barrier_eV": {"count": 2, "mean": {"r²SCAN": 0.32, "PBEsol": 0.4, "RPBE": 0.41}, "r²SCAN's_range": [0.21, 0.44], "r²SCAN's_standard_error": 0.11, "methods'_agreement_beyond_0.05_eV": {"on_each_member's_sign": {"agree": 2, "disagree": 0}, "on_each_pair's_order": {"agree": 1, "disagree": 0}}}, "activation_over_the_host's_own_atom_eV": {"count": 2, "mean": {"r²SCAN": -0.64, "PBEsol": -0.62, "RPBE": -0.58}, "r²SCAN's_range": [-0.84, -0.45], "r²SCAN's_standard_error": 0.2, "methods'_agreement_beyond_0.05_eV": {"on_each_member's_sign": {"agree": 2, "disagree": 0}, "on_each_pair's_order": {"agree": 1, "disagree": 0}}}}, "on_Ni_sites": {"substitution_energy_eV": {"count": 2, "mean": {"r²SCAN": 1.05, "PBEsol": 1.05, "RPBE": 0.99}, "r²SCAN's_range": [1.04, 1.07], "r²SCAN's_standard_error": 0.02, "methods'_agreement_beyond_0.05_eV": {"on_each_member's_sign": {"agree": 2, "disagree": 0}, "on_each_pair's_order": {"agree": 0, "disagree": 0, "too_close_to_tell": 1}}}, "binding_to_the_vacancy_eV": null, "barrier_eV": null, "activation_over_the_host's_own_atom_eV": null}}, "hops": [{"hop": 1, "cell": 1, "between_sites_of": "Nb", "barrier_eV": {"r²SCAN": 0.21, "PBEsol": 0.31, "RPBE": 0.35}, "end_over_start_eV": {"r²SCAN": -0.55, "PBEsol": -0.46, "RPBE": -0.32}, "substitution_energy_eV": {"r²SCAN": -0.28, "PBEsol": -0.33, "RPBE": -0.32}, "binding_to_the_vacancy_eV": {"r²SCAN": 0.22, "PBEsol": 0.23, "RPBE": 0.21}, "activation_over_the_host's_own_atom_eV": {"r²SCAN": -0.84, "PBEsol": -0.81, "RPBE": -0.77}, "barrier_of_the_host's_own_atom_eV": {"r²SCAN": 0.83, "PBEsol": 0.89, "RPBE": 0.91}, "vacancy's_formation_energy_with_no_guest_eV": {"r²SCAN": 2.83, "PBEsol": 2.92, "RPBE": 2.54}, "log10_of_the_hop's_rate_per_s": {"100 °C": {"r²SCAN": 10.1, "PBEsol": 8.7, "RPBE": 8.1, "spread": 2.0}, "400 °C": {"r²SCAN": 11.6, "PBEsol": 10.8, "RPBE": 10.5, "spread": 1.1}}, "in_r²SCAN": {"with_no_vacancy": {"distance_from_the_site_Å": 0.1, "neighbours": {"Nb": {"count": 8, "shortest_Å": 2.92, "mean_Å": 3.06}, "Ni": {"count": 8, "shortest_Å": 2.73, "mean_Å": 2.95}}, "charge_e": 1.31, "volume_Å³": 14.4, "moment_μB": 0.0}, "at_the_start": {"neighbours": {"Nb": {"count": 7, "shortest_Å": 2.86, "mean_Å": 3.11}, "Ni": {"count": 8, "shortest_Å": 2.71, "mean_Å": 2.92}}, "charge_e": 1.39, "volume_Å³": 14.9, "moment_μB": 0.0, "atoms_near": "Ni 1.96 -0.72 1.73; Ni 1.22 -2.48 0.03; Ni 0.31 -1.79 -2.16; Ni -2.09 1.61 -1.08; Ni 2.09 1.86 -0.60; Nb 0.26 0.94 -2.69; Ni -1.81 -0.63 -2.13; Nb -0.46 -2.21 1.94; Nb 1.34 1.98 1.88; Ni 0.14 0.25 3.10; Nb -3.09 -0.49 0.19; Nb -1.94 2.02 1.56; Nb -1.48 -2.82 -0.68; Nb -0.40 3.29 -0.08; Ni -2.05 -0.34 2.62"}, "at_the_top": {"neighbours": {"Nb": {"count": 7, "shortest_Å": 2.8, "mean_Å": 3.4}, "Ni": {"count": 8, "shortest_Å": 2.56, "mean_Å": 3.01}}, "charge_e": 1.43, "volume_Å³": 15.8, "moment_μB": 0.0, "atoms_near": "Ni 0.99 -0.78 2.22; Ni 0.29 -2.57 0.48; Ni 1.35 2.25 -0.33; Ni -0.64 -1.87 -1.79; Nb -0.89 0.97 -2.47; Nb 0.43 1.97 2.27; Ni 1.70 1.26 -2.59; Ni 1.60 -2.51 -1.56; Nb -1.36 -2.03 2.37; Ni 2.69 -1.88 0.92; Ni -2.78 -0.67 -1.88; Ni -2.94 1.63 -0.82; Nb -1.30 3.23 0.27"}, "moving_most_across_the_top": "the guest", "at_the_end": {"neighbours": {"Nb": {"count": 4, "shortest_Å": 3.0, "mean_Å": 3.17}, "Ni": {"count": 10, "shortest_Å": 2.6, "mean_Å": 2.8}}, "charge_e": 1.48, "volume_Å³": 14.3, "moment_μB": 0.0}, "jump_Å": 2.48, "neighbours_left_behind": 9, "other_atoms_that_moved_over_1_Å": [], "band": [[0.0, 0.0], [0.1, 0.03], [0.3, 0.08], [0.5, 0.12], [1.0, 0.17], [1.5, -0.02], [2.1, -0.36], [2.2, -0.42], [2.4, -0.52], [2.5, -0.58]], "moved_with_spin": false, "rise_in_the_cell's_pressure_from_start_to_top_GPa": 0.19, "estimated_change_at_a_relaxed_volume_eV": {"barrier": 0.0}}}, {"hop": 2, "cell": 1, "between_sites_of": "Nb", "barrier_eV": {"r²SCAN": 0.44, "PBEsol": 0.5, "RPBE": 0.47}, "end_over_start_eV": {"r²SCAN": -0.03, "PBEsol": 0.05, "RPBE": 0.0}, "substitution_energy_eV": {"r²SCAN": -0.48, "PBEsol": -0.52, "RPBE": -0.52}, "binding_to_the_vacancy_eV": {"r²SCAN": 0.11, "PBEsol": 0.09, "RPBE": 0.09}, "activation_over_the_host's_own_atom_eV": {"r²SCAN": -0.45, "PBEsol": -0.43, "RPBE": -0.4}, "barrier_of_the_host's_own_atom_eV": {"r²SCAN": 0.77, "PBEsol": 0.83, "RPBE": 0.78}, "vacancy's_formation_energy_with_no_guest_eV": {"r²SCAN": 2.2, "PBEsol": 2.27, "RPBE": 2.02}, "log10_of_the_hop's_rate_per_s": {"100 °C": {"r²SCAN": 7.0, "PBEsol": 6.2, "RPBE": 6.6, "spread": 0.8}, "400 °C": {"r²SCAN": 9.9, "PBEsol": 9.4, "RPBE": 9.7, "spread": 0.5}}, "in_r²SCAN": {"with_no_vacancy": {"distance_from_the_site_Å": 0.0, "neighbours": {"Nb": {"count": 5, "shortest_Å": 2.84, "mean_Å": 3.08}, "Ni": {"count": 11, "shortest_Å": 2.52, "mean_Å": 2.83}}, "charge_e": 1.48, "volume_Å³": 13.2, "moment_μB": 0.0}, "at_the_start": {"neighbours": {"Nb": {"count": 4, "shortest_Å": 2.79, "mean_Å": 3.12}, "Ni": {"count": 11, "shortest_Å": 2.51, "mean_Å": 2.82}}, "charge_e": 1.5, "volume_Å³": 13.5, "moment_μB": 0.0, "atoms_near": "Ni 0.38 -1.96 -1.52; Ni 1.73 0.31 -1.87; Ni -0.84 -0.40 2.52; Ni 1.56 -0.16 2.22; Ni 2.23 -1.66 -0.12; Nb -2.72 0.18 0.59; Ni -2.02 -1.34 -1.45; Ni 1.03 2.71 0.00; Ni -1.40 2.55 -0.15; Ni -0.38 -0.04 -2.94; Ni -1.68 -2.18 1.13; Nb -0.43 2.21 2.11; Nb 3.03 0.71 0.37; Ni -2.21 1.15 -1.96; Nb 0.28 2.48 -2.41"}, "at_the_top": {"neighbours": {"Nb": {"count": 4, "shortest_Å": 3.07, "mean_Å": 3.26}, "Ni": {"count": 9, "shortest_Å": 2.45, "mean_Å": 2.82}}, "charge_e": 1.54, "volume_Å³": 14.4, "moment_μB": 0.0, "atoms_near": "Ni 0.04 -0.96 -2.25; Ni 2.07 -0.88 -0.98; Ni -1.13 0.39 2.17; Ni 1.30 1.08 2.02; Ni -2.13 -1.38 0.75; Ni 1.30 1.21 -2.34; Nb -2.88 1.07 0.04; Ni -2.31 -0.39 -1.98; Nb 2.67 1.63 -0.21; Ni 0.66 -3.13 -0.77; Nb -0.64 2.93 1.46; Ni 3.17 -0.55 1.13; Nb -1.70 -2.78 -1.31"}, "moving_most_across_the_top": "the guest", "at_the_end": {"neighbours": {"Nb": {"count": 6, "shortest_Å": 3.12, "mean_Å": 3.35}, "Ni": {"count": 9, "shortest_Å": 2.43, "mean_Å": 2.72}}, "charge_e": 1.54, "volume_Å³": 13.6, "moment_μB": 0.0}, "jump_Å": 2.37, "neighbours_left_behind": 8, "other_atoms_that_moved_over_1_Å": [], "band": [[0.0, 0.0], [0.1, 0.06], [0.6, 0.31], [1.1, 0.47], [1.7, 0.31], [2.1, 0.1], [2.4, 0.0]], "moved_with_spin": false, "rise_in_the_cell's_pressure_from_start_to_top_GPa": 0.44, "estimated_change_at_a_relaxed_volume_eV": {"barrier": 0.02}}}, {"hop": 3, "cell": 2, "between_sites_of": "Ni", "no_barrier": "From both sites the guest relaxed to within 1 Å of one place, so it makes no hop between them.", "no_binding": "The guest's places with and without the vacancy are 2.7 Å apart, so the difference between two sites would count as binding.", "doubts": ["At the start, the guest lies over 1 Å from its place in the hop of the host's own atom."], "substitution_energy_eV": {"r²SCAN": 1.04, "PBEsol": 1.05, "RPBE": 0.93}, "barrier_of_the_host's_own_atom_eV": {"r²SCAN": 0.36, "PBEsol": 0.36, "RPBE": 0.3}, "vacancy's_formation_energy_with_no_guest_eV": {"r²SCAN": 2.02, "PBEsol": 2.16, "RPBE": 1.91}, "in_r²SCAN": {"with_no_vacancy": {"distance_from_the_site_Å": 0.5, "neighbours": {"Nb": {"count": 6, "shortest_Å": 2.71, "mean_Å": 2.93}, "Ni": {"count": 10, "shortest_Å": 2.47, "mean_Å": 3.0}}, "charge_e": 1.15, "volume_Å³": 14.2, "moment_μB": 0.0}, "at_the_start": {"neighbours": {"Nb": {"count": 6, "shortest_Å": 2.9, "mean_Å": 3.01}, "Ni": {"count": 7, "shortest_Å": 2.48, "mean_Å": 2.61}}, "charge_e": 1.22, "volume_Å³": 13.2, "moment_μB": 0.0, "atoms_near": "Ni 2.33 0.31 0.78; Ni -1.57 1.91 -0.61; Ni 0.29 2.43 0.84; Ni 0.71 -1.21 2.21; Ni -0.37 -1.76 -1.90; Ni -0.76 -2.50 0.40; Ni 1.06 2.09 -1.43; Nb -1.85 0.55 2.16; Nb -2.77 -0.68 -0.58; Nb 1.86 -2.27 -0.08; Nb 2.09 -0.32 -2.11; Nb -0.66 0.81 -2.87; Nb 0.57 1.19 3.03; Ni -2.59 -1.70 1.72"}}}, {"hop": 4, "cell": 3, "between_sites_of": "Ni", "no_barrier": "From both sites the guest relaxed to within 1 Å of one place, so it makes no hop between them.", "no_binding": "The guest's places with and without the vacancy are 2.4 Å apart, so the difference between two sites would count as binding.", "doubts": ["At the start, the guest lies over 1 Å from its place in the hop of the host's own atom."], "substitution_energy_eV": {"r²SCAN": 1.07, "PBEsol": 1.05, "RPBE": 1.05}, "barrier_of_the_host's_own_atom_eV": {"r²SCAN": 0.3, "PBEsol": 0.25, "RPBE": 0.17}, "vacancy's_formation_energy_with_no_guest_eV": {"r²SCAN": 1.45, "PBEsol": 1.59, "RPBE": 1.39}, "in_r²SCAN": {"with_no_vacancy": {"distance_from_the_site_Å": 0.5, "neighbours": {"Nb": {"count": 9, "shortest_Å": 2.7, "mean_Å": 3.12}, "Ni": {"count": 5, "shortest_Å": 2.49, "mean_Å": 2.66}}, "charge_e": 1.15, "volume_Å³": 14.0, "moment_μB": 0.0}, "at_the_start": {"neighbours": {"Nb": {"count": 7, "shortest_Å": 2.67, "mean_Å": 3.27}, "Ni": {"count": 7, "shortest_Å": 2.48, "mean_Å": 2.73}}, "charge_e": 1.2, "volume_Å³": 14.2, "moment_μB": 0.0, "atoms_near": "Ni -1.23 1.37 -1.66; Ni -0.93 -1.22 -1.96; Ni 0.65 -2.10 1.44; Nb 1.88 0.47 1.84; Nb 1.41 0.21 -2.31; Ni -0.41 1.79 2.00; Ni -2.63 -0.77 -0.08; Ni -2.41 1.58 0.71; Nb -1.27 -0.64 2.62; Ni 2.12 2.27 -0.15; Nb -1.25 -2.93 0.00"}}}], "run_times": ["r²SCAN relaxations and elastic bands in our DFT code, for a hop into a vacancy, 4 runs (99 atoms): 28 to 43 s each on one H200.", "searches for lower electronic states, and single points in r²SCAN, PBEsol and RPBE, in our DFT code, 7 runs (99 to 100 atoms): 40 to 126 s each on one H200.", "a search for paths on the learned potential PET-MAD-S 1.6, 4 runs (99 atoms): 46 to 321 s each on 4 vCPUs (Intel Xeon).", "r²SCAN relaxations and elastic bands in our DFT code, for a hop into a vacancy, 4 runs (99 atoms): 17 to 27 s each on one H100.", "searches for lower electronic states, and single points in r²SCAN, PBEsol and RPBE, in our DFT code, 8 runs (99 to 100 atoms): 42 to 117 s each on one H100.", "r²SCAN relaxations in our DFT code, of a guest on the host's site, 4 runs (100 atoms): 157 to 297 s each on 8 vCPUs (AMD EPYC 9755).", "r²SCAN relaxation of an element's crystal in our DFT code, 3 runs (1 to 2 atoms): 7 to 12 s each on 8 vCPUs (AMD EPYC).", "PBEsol relaxation of an element's crystal in our DFT code, 3 runs (1 to 2 atoms): 7 to 8 s each on 8 vCPUs (AMD EPYC).", "RPBE relaxation of an element's crystal in our DFT code, 3 runs (1 to 2 atoms): 6 to 9 s each on 8 vCPUs (AMD EPYC)."]}